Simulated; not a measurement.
{"formula": "PtAs", "space_group": "P-3m1", "property": "optical response and colour of a metal", "method": {"name": "r²SCAN", "program": "dft", "known_error": "In our tests on 21 metals, its reflectance near 633 nm missed the measured one by 4 percentage points in the median, but by 19 to 28 in copper, TiN and AuAl₂, and in an earlier test by 38 in VN."}, "notes": ["The spectrum is that of independent particles, without local fields or spin–orbit coupling. The free electrons' damping isn't calculated, but taken as 0.1 eV. The transitions between bands are smeared by 0.1 eV, and their lifetimes, which would smooth peaks and dips, are left out.", "A reflectance is a flat surface's at normal incidence, and the colour is that of its mirror reflection in daylight. They and ε are means over polarisations. The film is free-standing and has that mean ε, and the sunlight is AM1.5G. The sphere is far smaller than the wavelength, and a value for a range is a mean over photon energy. The dip is the lowest clear local minimum from 390 to 750 nm, and its place is only rough.", "The lowest plasmon is taken as the first energy at which ε₁ rises through zero with an ε₂ under 2, or under 5 if that zero is sharp. The strongest peak of energy loss can lie far higher. Over 8 eV ε₁ often grazes zero, so the plasmon can be many eV wide, and another zero could have counted. Its energy hasn't been tested against measurement."], "values": {"unscreened_plasma_energy_of_free_electrons_eV": 6.89, "least_unscreened_plasma_energy_over_polarisations_eV": 5.85, "polarisation_of_plasmon_and_onset": "across c", "lowest_plasmon_eV": 16.42, "interband_onset_eV": null, "reflectance_percent": {"450 nm": 64, "550 nm": 58, "633 nm": 52, "650 nm": 52}, "permittivity_at_633_nm": {"ε1": -0.26, "ε2": 18}, "dip_in_reflectance": {"wavelength_nm": 650, "reflectance_percent": 52}, "interband_ε2": {"0.5 eV": 37, "0.75 eV": 29, "1 eV": 24, "1.25 eV": 20, "1.5 eV": 16, "2 eV": 18, "3 eV": 10, "5 eV": 7.9}, "plasmonic_quality_−ε1/ε2_at_633_nm": 0.01, "colour_CIELAB": {"L*": 81, "a*": -6, "b*": -5, "C*": 8}, "sunlight_absorbed_by_an_opaque_piece_percent": 33, "daylight_through_a_10_nm_film_percent": 19, "width_of_hyperbolic_range_eV": 0.0, "absorption_of_a_small_sphere_in_water_um2_per_um3": {"400 to 700 nm": 15, "700 to 1350 nm": 5.7}, "mean_interband_ε2_from_800_to_2500_nm": 25}, "structure": {"cell": {"a": 3.837, "c": 6.083}, "sites": [["Pt", "2d", "1/3", "2/3", 0.1365], ["As", "2c", 0, 0, 0.2938]], "relaxed_in": "r²SCAN", "starting_structure": "a calculated one from the Alexandria database"}, "ground_state": {"method": "r²SCAN", "program": "dft", "energy_above_hull_meV_per_atom": 54, "magnetic_order": "none"}, "notes_on_the_results": {"notes": ["The free electrons' plasma energy is 6.89 eV (7.4 across c and 5.8 along c). The plasmon is given for light polarised across c, where the crystal conducts best. That polarisation's ε₁ first rises through zero at 5.59 eV, but with an ε₂ of 5.6 that is too damped to count as a plasmon. The lowest zero that is sharp, or has little loss, is the plasmon at 16.42 eV.", "Up to 8 eV, the mean ε₂ of the transitions between bands has local peaks of 27 at 2.3 eV and 7.4 at 6.4 eV. For light polarised across c, the ε₂ of the transitions between bands is already over 1 at 0.3 eV, the lowest energy that is looked at, so no onset is given. A clear window, in which it stays under 1 just above the plasmon, is looked for only where the plasmon lies under 5 eV.", "At 633 nm, by axis, ε is −1.5 + 20i across c and 2.2 + 15i along c. Depending on the polarisation, it reflects 55% across c and 46% along c, a contrast of 9 points.", "Between 0.5 and 5 eV, a small sphere of it in water absorbs with its most prominent peak at 1.77 eV, where its cross-section for each volume is 12 μm² per μm³ and ε is −2.2 + 13i for the polarisation that absorbs most. By 5 eV that cross-section has risen further, to 60. The sphere's plasmon needs ε₁ near −3.5 and a small ε₂.", "From 3.67 eV to 4.90 eV, ε₁ is negative for one polarisation and positive for another, and that is the widest of several such stretches. But to count as hyperbolic it has to be larger in size than ε₂ in both, and no such range is 0.05 eV wide. Within that stretch it comes nearest at 4.20 eV, where ε is −0.87 + 6.2i across c and 1.1 + 8.0i along c."]}, "run_times": {"this_property": ["r²SCAN single point with independent-particle optics (4 atoms, 847 k-points, 68 bands, k·p interpolation between the k-points): 33 s on 4 vCPUs (AMD EPYC)."]}}